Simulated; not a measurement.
{"formula": "KNaZnTe2", "space_group": "C2/c", "property": "spin–orbit splittings at the band edges", "method": {"name": "r²SCAN with spin–orbit coupling", "program": "dft", "known_error": "In our tests on 11 semiconductors with no atom heavier than tellurium, r²SCAN's split-off energies were typically 5% under the measured ones (in Carrier and Wei, arXiv:cond-mat/0403409), while its gaps are usually too narrow, and its spin splittings have had only one test against measurement (Sakano et al., arXiv:1205.3005)."}, "notes": ["The bands, and so the gap, were made self-consistent with spin–orbit coupling, with no atom moved.", "The crystal has an inversion, which with time reversal keeps every level twofold, so no band's spins are split.", "The remaining notes are on the crystal's structure and ground state.", "The gap in r²SCAN+rVV10 is typically 20 to 30% too narrow, by our tests.", "With spin–orbit coupling a gap in r²SCAN+rVV10 is usually too narrow, so it needn't be nearer the real one than the gap without."], "caution": "Some of these results are doubtful; see the notes after them.", "structure": {"cell": {"a": 9.642, "b": 11.897, "c": 7.309, "beta": 127.29}, "sites": [["K", "4e", 0, 0.1285, 0.25], ["Na", "4e", 0, 0.7679, 0.25], ["Zn", "4e", 0, 0.4978, 0.25], ["Te", "8f", 0.192, 0.3902, 0.1583]], "relaxed_in": "r²SCAN+rVV10", "starting_structure": "a calculated one, made by putting other elements into a structure from the Materials Project or the Crystallography Open Database and relaxing it with the learned potential PET-OMat"}, "values": {"r²SCAN_gap_without_the_coupling_eV": 2.39, "r²SCAN_gap_with_the_coupling_eV": 2.23, "valence_top_at": "Γ", "conduction_bottom_at": "Γ", "valence_spin_splitting_meV": 0, "valence_spin_splitting_coefficient_α_eV_Å": 0, "conduction_spin_splitting_meV": 0, "conduction_spin_splitting_coefficient_α_eV_Å": 0}, "ground_state": {"method": "r²SCAN+rVV10", "program": "dft", "energy_above_hull_meV_per_atom": 50, "magnetic_order": "none"}, "notes_on_the_results": {"notes": ["Without the coupling, the valence edge at Γ has three levels within 463 meV. With it, the second pair of levels there lies 226 meV lower than the first, and the third 770 meV lower. The closest fit to one threefold level has a split-off energy of 556 meV. That doesn't count as a value, since levels so far apart may be unrelated, and fit by chance.", "Without the coupling, the conduction edge isn't a threefold level that lies clear of the other bands, so it gets no split-off energy."]}, "run_times": {"this_property": ["r²SCAN single point, 2 runs (10 atoms): 5 s (36 k-points) and 14 s (5×5×5 k-mesh) on 4 vCPUs (Intel Xeon).", "r²SCAN single point with band energies (10 atoms, 36 k-points, bands at 82 k-points): 12 s on 16 vCPUs (Intel Xeon).", "r²SCAN single point with band energies (10 atoms, 36 k-points, bands at 5 k-points): 16 s on 4 vCPUs (Intel Xeon).", "r²SCAN+SOC single point with band energies (10 atoms, 36 k-points, with a search for the band edges over many further k-points): 9 s on 16 vCPUs (Intel Xeon).", "Together these used 7.9 vCPU-minutes."]}}